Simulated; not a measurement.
{"material": "amorphous Si₀.₈Hf₀.₂O₂ on 4H-SiC", "family": "amorphous insulators on GaN and silicon carbide", "design": {"channel": "4H-SiC", "host": "Si", "guest": "Hf", "share": 0.2, "nitrogen": 0}, "what": "one cell of amorphous Si₀.₈Hf₀.₂O₂", "formula": "Hf7O70Si28", "method": "Quenched from the melt with the learned potential PET-MAD, which also gave the vibrations, and relaxed with its cell in r²SCAN (our DFT code). The gap with vibrations is from one snapshot, so its difference from the gap at rest is noisy. A gap is at Γ. It passes over one filled level for every 20 anions, and up to as many empty ones that are spread over fewer than ten atoms. The optical permittivity is from r²SCAN in VASP.", "check_against_measurements": {"summary": "Barriers for holes were compared with 18 photoemission values from three groups, mostly of simple oxides on GaN. A change of insulator within one group's values was 0.63 eV off, against 1.03 eV for predicting no change, but among the metal oxides alone it was hardly better than predicting no change. Barriers for electrons failed the same check (1.6 eV off, no better than no change), and oxynitrides, the interface's own dipole and the other properties are unchecked.", "properties": {"barrier for holes": {"bar": "missed, with an error in a change of 0.63 eV, where 0.5 was allowed and predicting no change gives 1.03", "least_change_taken_as_resolved": "0.65 eV"}}, "failed": {"barrier for electrons": "an error in a change of 1.63 eV, against a bar of 0.50 and 1.60 for predicting no change"}}, "known_limit": "Against 12 measured cases on GaN and SiC, ten of this method's conduction edges were within about 0.8 eV, as often high as low. MgO's was about 3 eV too low, and that of an oxide of Al and Ti 1.5 eV too high. So a change in the barrier for electrons between insulators was no better than predicting none.", "caveats": ["By our own rule, a cell is partly crystallised if its cations' strongest Bragg peak is over half a perfect crystal's. Glassy ones have 0.15 to 0.4 of it, and some lie between.", "The hybrid's gaps of these glasses can miss those of real films by about 2 eV either way. Silica's is 9.9 eV against a measured 8.9 (Afanas'ev and Stesmans, 2000), and MgO's barriers on GaN are 2.3 eV for holes and 0.1 for electrons, against a measured 1.2 and 2.8 (Supardan and colleagues, 2019)."], "quench_ps": 13.8, "partly_crystallised": false, "density_g_cm3": 3.176, "optical_permittivity_zz": 2.317, "gap_ev": {"r2scan": 5.39, "hse06": 6.458, "dielectric_dependent_pbe0": 9.042, "dielectric_dependent_pbe0_with_vibrations": 8.847}, "cations": {"Hf": {"anions_around": 5.571, "median_bond_angstrom": 2.026}, "Si": {"anions_around": 4.0, "median_bond_angstrom": 1.62}}, "largest_force_left_ev_angstrom": 0.036, "structure_from_learned_potential": {"lattice_angstrom": [[11.83, 0.0, 0.0], [0.0, 11.83, 0.0], [0.0, 0.0, 11.83]], "sites_fractional": [["Si", 0.8718, 0.8213, 0.9397], ["O", 0.6653, 0.1444, 0.1052], ["Si", 0.2402, 0.0163, 0.3155], ["Si", 0.1886, 0.8161, 0.0173], ["Hf", 0.1469, 0.4039, 0.6387], ["O", 0.4556, 0.2319, 0.1186], ["O", 0.6176, 0.5903, 0.9596], ["Si", 0.3124, 0.995, 0.7165], ["Si", 0.2769, 0.6549, 0.5788], ["O", 0.0142, 0.1145, 0.5571], ["Si", 0.9463, 0.4372, 0.1943], ["O", 0.6078, 0.621, 0.51], ["O", 0.4213, 0.9596, 0.6407], ["O", 0.8064, 0.0473, 0.4954], ["O", 0.3533, 0.7046, 0.2449], ["O", 0.2295, 0.2479, 0.0957], ["O", 0.5349, 0.5248, 0.3199], ["Si", 0.3568, 0.2323, 0.759], ["O", 0.2702, 0.5182, 0.6031], ["O", 0.3096, 0.8341, 0.0779], ["O", 0.3886, 0.6474, 0.013], ["Si", 0.0022, 0.436, 0.8952], ["O", 0.3404, 0.0611, 0.0477], ["Hf", 0.6864, 0.7252, 0.0921], ["Hf", 0.6921, 0.0114, 0.0071], ["O", 0.4011, 0.1862, 0.8786], ["Si", 0.5561, 0.9569, 0.6158], ["O", 0.0218, 0.4224, 0.5241], ["O", 0.8486, 0.3996, 0.1095], ["O", 0.0215, 0.1588, 0.0954], ["O", 0.4688, 0.2789, 0.6899], ["O", 0.3089, 0.9021, 0.3495], ["O", 0.484, 0.4819, 0.0989], ["O", 0.5866, 0.8226, 0.6076], ["Hf", 0.1113, 0.8078, 0.7651], ["O", 0.7804, 0.0561, 0.8736], ["O", 0.6846, 0.4159, 0.4346], ["Si", 0.579, 0.4778, 0.1993], ["Hf", 0.7383, 0.4552, 0.9961], ["O", 0.3196, 0.1139, 0.2579], ["O", 0.8968, 0.9495, 0.24], ["O", 0.173, 0.7014, 0.6528], ["Si", 0.3969, 0.7363, 0.1172], ["Si", 0.0945, 0.2724, 0.0794], ["O", 0.9761, 0.5702, 0.177], ["Si", 0.4105, 0.0567, 0.9325], ["O", 0.6572, 0.2559, 0.5814], ["O", 0.1187, 0.9307, 0.0067], ["Si", 0.5737, 0.501, 0.4495], ["O", 0.8373, 0.1466, 0.6862], ["O", 0.0612, 0.3658, 0.1743], ["O", 0.6608, 0.2221, 0.7927], ["O", 0.5386, 0.0159, 0.9466], ["Si", 0.7777, 0.8863, 0.2455], ["Si", 0.1188, 0.1701, 0.4838], ["O", 0.6982, 0.945, 0.3409], ["O", 0.0611, 0.3275, 0.9573], ["O", 0.6302, 0.3324, 0.9969], ["O", 0.8649, 0.44, 0.887], ["O", 0.1807, 0.2604, 0.5628], ["Si", 0.9684, 0.3464, 0.4271], ["O", 0.05, 0.2438, 0.3876], ["O", 0.1111, 0.7244, 0.0882], ["O", 0.4686, 0.7742, 0.4266], ["Si", 0.4826, 0.5531, 0.9777], ["Si", 0.3353, 0.168, 0.1325], ["O", 0.5299, 0.7618, 0.1262], ["O", 0.8947, 0.7048, 0.0204], ["O", 0.9519, 0.811, 0.8275], ["O", 0.6966, 0.9046, 0.1342], ["O", 0.4358, 0.5035, 0.8586], ["Si", 0.6069, 0.3031, 0.6995], ["O", 0.9107, 0.4137, 0.3262], ["Si", 0.6881, 0.0488, 0.4242], ["Hf", 0.0137, 0.9971, 0.1234], ["O", 0.577, 0.0248, 0.499], ["Si", 0.8821, 0.1369, 0.5606], ["O", 0.6408, 0.0176, 0.7045], ["Si", 0.3469, 0.7721, 0.3632], ["O", 0.774, 0.75, 0.2384], ["O", 0.2899, 0.3521, 0.7456], ["O", 0.0541, 0.4363, 0.7687], ["Si", 0.5223, 0.723, 0.5405], ["O", 0.3467, 0.9721, 0.8465], ["O", 0.2014, 0.7641, 0.89], ["Si", 0.5905, 0.2582, 0.108], ["O", 0.1937, 0.9338, 0.6945], ["O", 0.7336, 0.8126, 0.9406], ["O", 0.6878, 0.5505, 0.1518], ["O", 0.2943, 0.1297, 0.6971], ["O", 0.6155, 0.3454, 0.2134], ["O", 0.1983, 0.0734, 0.435], ["O", 0.1352, 0.9844, 0.239], ["Hf", 0.4308, 0.4635, 0.6948], ["O", 0.0437, 0.5501, 0.9624], ["O", 0.4771, 0.4485, 0.5277], ["Si", 0.0099, 0.637, 0.0629], ["O", 0.4136, 0.6699, 0.6187], ["O", 0.6027, 0.4355, 0.7196], ["O", 0.2656, 0.7005, 0.4508], ["Si", 0.7293, 0.1066, 0.7623], ["O", 0.8548, 0.2679, 0.4887], ["O", 0.6812, 0.1811, 0.3788], ["Si", 0.7101, 0.2866, 0.461], ["O", 0.8928, 0.9347, 0.0129]]}, "structure_after_r2scan": {"lattice_angstrom": [[11.467, -0.025, 0.088], [-0.025, 11.85, -0.004], [0.088, -0.004, 12.142]], "sites_fractional": [["Si", 0.8689, 0.8204, 0.9462], ["O", 0.6863, 0.1455, 0.0989], ["Si", 0.24, 0.0167, 0.3181], ["Si", 0.1884, 0.8265, 0.0226], ["Hf", 0.1436, 0.4016, 0.6442], ["O", 0.4658, 0.2223, 0.1166], ["O", 0.6175, 0.591, 0.968], ["Si", 0.3125, 0.9936, 0.7189], ["Si", 0.2774, 0.6527, 0.5801], ["O", 0.0126, 0.0955, 0.5265], ["Si", 0.9521, 0.4403, 0.199], ["O", 0.6118, 0.6221, 0.4926], ["O", 0.4155, 0.9413, 0.6422], ["O", 0.793, 0.0428, 0.4798], ["O", 0.3325, 0.6961, 0.2477], ["O", 0.2349, 0.2427, 0.0998], ["O", 0.5257, 0.5103, 0.3197], ["Si", 0.3606, 0.232, 0.7584], ["O", 0.2693, 0.5171, 0.6073], ["O", 0.312, 0.8338, 0.0837], ["O", 0.3778, 0.6391, 0.0214], ["Si", 0.0104, 0.4401, 0.9024], ["O", 0.3438, 0.0576, 0.0416], ["Hf", 0.6828, 0.7257, 0.0966], ["Hf", 0.7039, 0.0116, 0.0013], ["O", 0.3981, 0.19, 0.878], ["Si", 0.5525, 0.9537, 0.6101], ["O", 0.0185, 0.4223, 0.53], ["O", 0.8521, 0.4016, 0.117], ["O", 0.0152, 0.1679, 0.0972], ["O", 0.4783, 0.2807, 0.6956], ["O", 0.2938, 0.8941, 0.3479], ["O", 0.4826, 0.4756, 0.0989], ["O", 0.5944, 0.8244, 0.5862], ["Hf", 0.1116, 0.8076, 0.7705], ["O", 0.7883, 0.0425, 0.8591], ["O", 0.6889, 0.416, 0.4306], ["Si", 0.5766, 0.4737, 0.1995], ["Hf", 0.7411, 0.4568, 0.0053], ["O", 0.3287, 0.0997, 0.2498], ["O", 0.8722, 0.972, 0.2365], ["O", 0.1795, 0.7042, 0.6613], ["Si", 0.3857, 0.7264, 0.1248], ["Si", 0.0992, 0.2764, 0.0821], ["O", 0.9788, 0.5739, 0.1797], ["Si", 0.4149, 0.0609, 0.9277], ["O", 0.6656, 0.2598, 0.5806], ["O", 0.1211, 0.943, 0.0253], ["Si", 0.573, 0.4983, 0.4454], ["O", 0.8437, 0.1292, 0.669], ["O", 0.0711, 0.3715, 0.1748], ["O", 0.677, 0.218, 0.7851], ["O", 0.5488, 0.0279, 0.9386], ["Si", 0.7542, 0.8995, 0.2404], ["Si", 0.1253, 0.1694, 0.4835], ["O", 0.6647, 0.9555, 0.3301], ["O", 0.0719, 0.333, 0.9624], ["O", 0.6373, 0.3291, 0.9937], ["O", 0.8691, 0.4424, 0.8971], ["O", 0.1659, 0.25, 0.5815], ["Si", 0.9758, 0.3486, 0.4283], ["O", 0.069, 0.2539, 0.3905], ["O", 0.1075, 0.7328, 0.0885], ["O", 0.4631, 0.7699, 0.4167], ["Si", 0.4786, 0.5499, 0.9818], ["Si", 0.3415, 0.1589, 0.1301], ["O", 0.5222, 0.746, 0.1401], ["O", 0.888, 0.7031, 0.0257], ["O", 0.9507, 0.809, 0.8372], ["O", 0.6761, 0.9074, 0.1281], ["O", 0.4381, 0.5041, 0.8614], ["Si", 0.6208, 0.3034, 0.6997], ["O", 0.9204, 0.4167, 0.3291], ["Si", 0.6682, 0.0538, 0.418], ["Hf", 0.0069, 0.0086, 0.1335], ["O", 0.56, 0.0322, 0.5012], ["Si", 0.8792, 0.1251, 0.5424], ["O", 0.6371, 0.0142, 0.698], ["Si", 0.3342, 0.7651, 0.3628], ["O", 0.7656, 0.7637, 0.2387], ["O", 0.2918, 0.3508, 0.7438], ["O", 0.0593, 0.4418, 0.7767], ["Si", 0.5247, 0.7236, 0.5259], ["O", 0.3514, 0.975, 0.8445], ["O", 0.2026, 0.7808, 0.8962], ["Si", 0.6028, 0.2545, 0.104], ["O", 0.1848, 0.9403, 0.704], ["O", 0.7273, 0.8142, 0.945], ["O", 0.6867, 0.553, 0.1576], ["O", 0.3075, 0.1275, 0.6931], ["O", 0.6234, 0.3438, 0.2058], ["O", 0.22, 0.0841, 0.4351], ["O", 0.1203, 0.0009, 0.2548], ["Hf", 0.4381, 0.4626, 0.6996], ["O", 0.0499, 0.5547, 0.9684], ["O", 0.4815, 0.4494, 0.5339], ["Si", 0.0095, 0.6393, 0.0665], ["O", 0.4182, 0.6725, 0.6103], ["O", 0.6146, 0.4358, 0.7199], ["O", 0.2568, 0.6942, 0.4551], ["Si", 0.7353, 0.0965, 0.7529], ["O", 0.8586, 0.2602, 0.477], ["O", 0.6664, 0.187, 0.3791], ["Si", 0.7102, 0.2871, 0.4587], ["O", 0.8894, 0.9343, 0.0189]]}, "run_times": ["r²SCAN and HSE06 on the channel's crystal in our DFT code (8 atoms): 8 s on 16 vCPUs (Intel Xeon).", "melt, quench and vibrations of the glass with PET-MAD, 6 runs (105 atoms): 878 to 936 s each on 4 vCPUs (Intel Xeon).", "r²SCAN relaxation of the glass in our DFT code, 6 runs (105 atoms): 92 to 231 s each on 16 vCPUs (AMD EPYC, Intel Xeon).", "levels of the glass in our DFT code, once with HSE06 and twice with dielectric-dependent PBE0, 6 runs (105 atoms): 227 to 608 s each on 16 vCPUs (AMD EPYC, Intel Xeon).", "melt and quench of the insulator on the channel with PET-MAD, 10 runs (285 atoms): 729 to 2,213 s each on 16 vCPUs (AMD EPYC, Intel Xeon).", "r²SCAN relaxation of the stack in our DFT code, 10 runs (381 atoms): 164 to 324 s each on 16 vCPUs (AMD EPYC, Intel Xeon)."]}